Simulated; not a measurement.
{"material": "amorphous Al₇₆Mg₂₄ oxide", "family": "amorphous high-κ oxides", "design": {"base": "Al", "second": "Mg", "second_percent": 24, "third": null, "third_percent": 0, "fourth": null, "fourth_percent": 0, "nitrogen": 0}, "nominal_atomic_percent": {"Al": 31.93, "Mg": 10.08, "O": 57.98}, "method": "One cell of this glass, which learned potentials quenched from the melt and DFT then relaxed. One cell's values scatter about the glass's. Springs kept the hot anions from pairing. So fast a quench leaves more disorder than a real glass has, and the composition may really crystallise or unmix. VASP then calculated the cells in r²SCAN+rVV10 at one k-point, without spin. A cell counts as relaxed if no force is over 0.15 eV/Å. A learned potential proposes how the ions follow a strain or a field, and directions in which it slides are pinned. That can leave one cell's modulus a fifth too high. The moduli are Voigt's averages, an upper bound. Neighbours are counted within 1.32 times the cation's usual distance to its three nearest anions, and their means are over the cations. The mean bond length averages each kind of bond's median. The formation energy is from the elements' crystals and molecules, whose runs had their own cutoff and k-meshes, with no correction. The electrons' responses are plain r²SCAN's. The spectrum is of independent electrons on a finer mesh, with the empty bands raised by HSE06's shift. Tauc's line is fitted where α is 30,000 to 200,000 per cm, and no gap is given where it ends well below the cells' lowest transitions. The index is at 633 nm, from ε∞ in a finite field, with that spectrum's dispersion.", "check_against_measurements": {"summary": "Against measurements on dense films and bulk glasses of oxides and oxynitrides, this method's mean error, and its root-mean-square error in a change, were: density 1% low and 5% (45 cases); Young's modulus 18% low and 21% (29 cases); index 1% high and 3% (34 cases); dielectric constant κ 3% low and 37% (76 cases); Tauc gap 13% low and 23% (31 cases, and 1 with no value). Over amorphous materials of all sorts, they were 1% high and 2% for 50 bond lengths, and 1% high and 13% for 53 coordination numbers. No formation energy or thermal conductivity was compared.", "properties": {"density": {"bar": "met", "least_change_taken_as_resolved": "12%"}, "Young's modulus": {"bar": "missed, with an error in a change of 21% (23% among films), against a bar of 11% and 64% for predicting no change", "least_change_taken_as_resolved": "26%"}, "refractive index": {"bar": "missed, with an error in a change of 4.1% among films, against a bar of 3.5% and 19% for predicting no change", "least_change_taken_as_resolved": "7%"}, "dielectric constant κ": {"bar": "missed, with an error in a change of 37% (45% among films), against a bar of 15% and 90% for predicting no change", "least_change_taken_as_resolved": "57%"}, "Tauc gap": {"bar": "missed, with an error in a change of 23%, against a bar of 9% and 39% for predicting no change", "least_change_taken_as_resolved": "26%"}, "mean bond length": {"bar": "missed, with an error in a change of 2.7% among films, against a bar of 2% and 22% for predicting no change", "least_change_taken_as_resolved": "4%"}, "mean coordination number": {"bar": "missed, with an error in a change of 13% (15% among films), against a bar of 10% and 69% for predicting no change", "least_change_taken_as_resolved": "17%"}}}, "atoms_in_the_cell": {"Al": 32, "Mg": 10, "O": 58}, "density_g_per_cm3": 3.002, "youngs_modulus_gpa": 129.519, "mean_coordination": 4.476, "mean_bond_length_angstrom": 1.846, "formation_energy_ev_per_atom": -3.156, "static_dielectric_constant": 8.577, "refractive_index": 1.653, "tauc_gap_ev": 5.219, "bulk_modulus_gpa": 88.799, "shear_modulus_gpa": 51.523, "electronic_dielectric_constant": 2.69, "hse06_gap_between_levels_at_gamma_ev": 5.182, "failures": [], "structure_from_the_learned_potential": {"cubic_cell_side_angstrom": 10.405, "positions_angstrom": {"Al": [[6.309, 5.643, 9.142], [8.325, 5.87, 2.08], [8.779, 1.68, 2.992], [6.79, 8.295, 9.68], [4.955, 4.674, 0.695], [2.19, 0.642, 9.339], [9.298, 4.261, 4.661], [7.465, 9.409, 5.652], [1.778, 8.806, 0.895], [6.659, 3.836, 2.749], [4.524, 2.904, 5.218], [10.341, 9.265, 5.808], [2.834, 8.547, 3.766], [2.247, 0.86, 5.061], [9.962, 2.313, 8.869], [1.598, 5.785, 7.906], [1.22, 3.018, 3.304], [6.24, 4.919, 5.925], [2.565, 5.514, 1.601], [1.135, 6.579, 4.845], [0.846, 0.474, 2.236], [7.122, 0.784, 9.424], [4.135, 5.659, 4.121], [5.124, 10.134, 4.211], [5.835, 7.515, 6.723], [4.856, 9.573, 1.371], [5.691, 1.656, 1.654], [9.592, 1.611, 6.026], [2.007, 3.845, 6.074], [8.346, 9.092, 3.124], [2.288, 3.482, 9.541], [0.21, 6.8, 10.395]], "Mg": [[5.65, 7.062, 1.963], [10.22, 3.928, 1.179], [6.763, 1.768, 6.315], [3.925, 7.635, 9.465], [8.38, 6.842, 4.852], [8.967, 7.194, 7.92], [4.809, 10.062, 7.61], [1.868, 8.586, 7.407], [4.972, 2.733, 8.49], [9.787, 9.832, 9.147]], "O": [[10.314, 2.265, 2.279], [5.861, 4.019, 9.642], [2.282, 4.138, 7.899], [9.598, 5.77, 0.942], [5.743, 4.124, 4.256], [5.825, 0.674, 0.241], [8.537, 1.75, 9.689], [0.583, 0.886, 8.643], [7.625, 7.772, 6.467], [1.447, 4.4, 2.319], [3.326, 4.268, 4.871], [6.964, 9.823, 3.921], [1.335, 8.268, 5.398], [6.004, 5.863, 7.452], [5.322, 6.457, 5.219], [6.263, 8.585, 0.922], [6.043, 1.13, 8.043], [7.942, 7.385, 2.872], [7.86, 9.583, 9.23], [0.183, 8.55, 0.006], [0.123, 6.183, 8.754], [2.898, 2.196, 5.969], [2.954, 9.943, 8.194], [5.126, 6.35, 10.302], [9.399, 0.016, 2.576], [5.542, 3.396, 6.642], [4.197, 5.663, 2.309], [9.08, 8.78, 4.737], [1.338, 5.557, 6.209], [5.145, 3.275, 1.781], [2.638, 6.741, 3.927], [7.989, 5.029, 5.612], [4.779, 0.492, 2.548], [8.282, 0.411, 6.344], [10.225, 8.732, 7.474], [5.358, 1.369, 4.978], [0.612, 3.454, 4.896], [7.667, 6.786, 9.361], [4.522, 8.507, 3.013], [6.681, 5.324, 1.691], [2.701, 7.06, 8.149], [3.253, 2.05, 9.356], [0.554, 0.508, 5.592], [10.025, 5.974, 4.274], [1.564, 9.181, 2.655], [5.64, 9.239, 5.96], [3.5, 8.953, 0.431], [1.94, 1.426, 3.398], [3.155, 4.55, 0.212], [9.657, 2.822, 7.232], [8.743, 2.363, 4.65], [7.246, 2.132, 2.358], [8.52, 4.325, 2.986], [5.482, 8.33, 8.399], [1.798, 6.896, 0.857], [0.578, 3.342, 9.916], [3.323, 9.91, 4.826], [1.561, 0.28, 0.619]]}}, "structure_relaxed_by_dft": {"cubic_cell_side_angstrom": 10.401, "positions_angstrom": {"Al": [[6.317, 5.651, 9.149], [8.32, 5.86, 2.064], [8.773, 1.674, 2.99], [6.811, 8.321, 9.681], [4.957, 4.681, 0.702], [2.175, 0.649, 9.337], [9.291, 4.259, 4.67], [7.463, 9.406, 5.644], [1.784, 8.796, 0.889], [6.653, 3.834, 2.752], [4.518, 2.9, 5.216], [10.336, 9.247, 5.79], [2.832, 8.537, 3.764], [2.243, 0.85, 5.066], [9.944, 2.328, 8.873], [1.625, 5.779, 7.898], [1.225, 3.012, 3.303], [6.232, 4.924, 5.933], [2.563, 5.511, 1.614], [1.14, 6.568, 4.831], [0.843, 0.465, 2.233], [7.121, 0.829, 9.441], [4.144, 5.642, 4.117], [5.116, 10.125, 4.212], [5.833, 7.52, 6.726], [4.862, 9.573, 1.375], [5.679, 1.659, 1.663], [9.59, 1.608, 6.029], [2.006, 3.837, 6.068], [8.334, 9.085, 3.111], [2.296, 3.487, 9.541], [0.214, 6.785, 10.385]], "Mg": [[5.638, 7.063, 1.951], [10.208, 3.91, 1.169], [6.757, 1.773, 6.324], [3.939, 7.635, 9.457], [8.364, 6.835, 4.838], [8.974, 7.141, 7.889], [4.804, 10.072, 7.615], [1.878, 8.585, 7.385], [4.96, 2.746, 8.486], [9.796, 9.791, 9.111]], "O": [[10.309, 2.258, 2.279], [5.858, 4.027, 9.638], [2.306, 4.13, 7.892], [9.597, 5.752, 0.933], [5.735, 4.144, 4.257], [5.822, 0.671, 0.255], [8.49, 1.861, 9.703], [0.553, 0.884, 8.655], [7.623, 7.769, 6.46], [1.444, 4.387, 2.31], [3.317, 4.252, 4.85], [6.95, 9.806, 3.914], [1.34, 8.261, 5.377], [6.006, 5.87, 7.461], [5.306, 6.458, 5.228], [6.276, 8.587, 0.932], [6.036, 1.144, 8.053], [7.945, 7.374, 2.86], [7.872, 9.629, 9.257], [0.201, 8.536, 10.383], [0.141, 6.167, 8.741], [2.892, 2.19, 5.971], [2.946, 9.944, 8.195], [5.134, 6.358, 10.302], [9.394, 0.01, 2.573], [5.526, 3.403, 6.64], [4.2, 5.662, 2.305], [9.066, 8.776, 4.726], [1.364, 5.556, 6.202], [5.137, 3.28, 1.787], [2.643, 6.728, 3.912], [7.983, 5.027, 5.63], [4.767, 0.495, 2.555], [8.273, 0.415, 6.345], [10.219, 8.699, 7.451], [5.352, 1.365, 4.986], [0.609, 3.452, 4.892], [7.679, 6.803, 9.355], [4.521, 8.506, 3.015], [6.674, 5.318, 1.682], [2.72, 7.065, 8.136], [3.249, 2.049, 9.359], [0.55, 0.499, 5.599], [10.015, 5.97, 4.295], [1.563, 9.169, 2.649], [5.635, 9.238, 5.962], [3.509, 8.936, 0.437], [1.927, 1.41, 3.405], [3.157, 4.56, 0.214], [9.655, 2.828, 7.228], [8.747, 2.358, 4.645], [7.234, 2.13, 2.369], [8.505, 4.331, 2.996], [5.498, 8.347, 8.404], [1.793, 6.886, 0.864], [0.59, 3.34, 9.909], [3.319, 9.896, 4.832], [1.565, 0.273, 0.619]]}}, "run_times": ["melt and quench on the learned potential PET-MAD-S 1.6 (with VASP's single points, to correct its pressure), 6 runs (100 atoms): 4,317 to 8,632 s each on 4 vCPUs (AMD EPYC).", "r²SCAN+rVV10 relaxation in VASP, 6 runs (100 atoms): 164 to 1,147 s each on 16 vCPUs (AMD EPYC, Intel Xeon).", "r²SCAN response to a field in VASP, 4 runs (100 atoms): 485 to 957 s each on 16 vCPUs (AMD EPYC, Intel Xeon).", "r²SCAN+rVV10 force constants in VASP, 4 runs (100 atoms): 424 to 649 s each on 16 vCPUs (AMD EPYC).", "r²SCAN+rVV10 elastic constants in VASP, with no result: 696 s on 16 vCPUs (Intel Xeon).", "HSE06 levels in VASP, 4 runs (100 atoms): 106 to 135 s each on 16 vCPUs (AMD EPYC).", "r²SCAN optical spectrum in VASP, 4 runs (100 atoms): 302 to 706 s each on 16 vCPUs (AMD EPYC, Intel Xeon).", "r²SCAN+rVV10 elastic constants in VASP, 5 runs (100 atoms): 629 to 870 s each on 16 vCPUs (AMD EPYC, Intel Xeon)."]}